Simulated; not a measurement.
{"formula": "Sc2S3", "space_group": "C2/c", "property": "refractive index and optical absorption", "method": {"name": "r²SCAN by independent particles, moved to HSE06's gap, without excitons, local fields, phonons or spin–orbit coupling", "program": "dft", "known_error": "In our tests on 54 crystals with direct gaps over 1.2 eV, it missed the refractive index measured below the gap by 3% on average, while Abbe numbers were about a quarter too high, and absorption near the edge was often only half the measured."}, "notes": ["The onsets share the error of HSE06's gap. In our tests on 150 semiconductors to which it gave 1 to 4 eV, HSE06 missed the measured gap by 0.3 eV on average, and was up to about 1 eV too narrow in ionic ones.", "Coordinates of k are in the reciprocal axes of the conventional cell.", "The remaining notes are on the crystal's structure and ground state.", "The gap in r²SCAN is typically 20 to 30% too narrow, by our tests."], "caution": "The crystal's structure or ground state is in some doubt; see the notes after the results.", "values": {"refractive_index_at_long_wavelengths": 2.66, "electronic_permittivity": 7.1, "refractive_index_at_589_nm": 2.96, "refractive_index_at_589_nm_by_polarisation": {"along b": 2.92, "nearly perpendicular to the bc plane": 2.96, "at 9° from c": 3.01}, "birefringence_at_long_wavelengths": 0.057, "birefringence_at_589_nm": 0.089, "abbe_number": null, "onset_of_direct_absorption_at_1_per_μm_eV": 2.46, "onset_above_band_gap_eV": 0.52, "onset_of_direct_absorption_at_10_per_μm_eV": 3.02, "direct_absorption_at_589_nm_per_μm": 0, "efficiency_of_an_ideal_solar_cell_0.5_μm_thick_by_direct_absorption_percent": 9.8}, "structure": {"cell": {"a": 6.487, "b": 10.964, "c": 6.362, "beta": 109.91}, "sites": [["Sc", "4e", 0, 0.2435, 0.25], ["Sc", "4e", 0, 0.588, 0.25], ["S", "4c", 0.25, 0.25, 0], ["S", "8f", 0.2307, 0.4117, 0.5001]], "relaxed_in": "r²SCAN", "starting_structure": "a calculated one from the Alexandria database"}, "ground_state": {"method": "r²SCAN", "program": "dft", "energy_above_hull_meV_per_atom": 29, "magnetic_order": "none"}, "notes_on_the_results": {"notes": ["Every transition is moved up by 0.61 eV, which makes the least direct gap 2.08 eV, as in HSE06. The band gap in HSE06 is 1.94 eV, and without phonons nothing is absorbed between the two.", "The transition across r²SCAN's least direct gap, at the zone-boundary point k = (0, 1, 0), is forbidden or nearly so: its Kane energy 2|p|²/m is under 0.01 eV. The first transition at that point whose mean Kane energy is 1 eV or more lies 0.97 eV higher.", "Direct absorption that is under 1 per μm, but can still matter in a thick piece, begins at the least direct gap of 2.08 eV.", "Some polarisation reaches 1 per μm at 2.41 eV, and at 2.79 eV all of them do, a spread of 0.38 eV. The first polarisation lies at 28° from a and the last along b, 90° apart.", "Up to 9 eV, the mean ε₂, smoothed, has a peak of 10 at 3.6 eV.", "The mean index rises by 0.3351 from 656 to 486 nm, for an Abbe number of 5.9, which doesn't count, since the crystal absorbs at or near those wavelengths.", "Sunlight (AM1.5G) offers 16.1 mA/cm² above the band gap of 1.94 eV, of which a film 500 nm thick on a mirror, with no reflection at its front, absorbs 6.6 by direct transitions. With only the radiative loss of a perfect absorber with that gap, a film's efficiency would be 9.8%.", "The remaining notes are on the crystal's structure and ground state.", "The crystal lies 29 meV per atom above another structure of this formula, one from the Materials Project in space group Fddd."]}, "run_times": {"this_property": ["HSE06 single point with band energies (10 atoms, 80 k-points, bands at 3 k-points): 25 s on 16 vCPUs (AMD EPYC).", "r²SCAN single point with independent-particle optics, 2 runs (10 atoms, 100 k-points): 14 s (1 k-point for the optics, 35 empty bands) and 6.0 min (61 empty bands) on 4 vCPUs (AMD EPYC).", "Together these used 32 vCPU-minutes."]}}